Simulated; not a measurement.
{"material": "amorphous SiO₂/largely crystalline HfO₂ with an oxide layer of 50% P and 50% Y", "family": "dipole layers between amorphous silica and largely crystalline hafnia", "design": {"dopant": "P", "codopant": "Y", "share": 50}, "added_cations_1e14_per_cm2": {"P": 3.63, "Y": 3.63}, "method": "Learned potentials made this structure. NEP89 quenched the two films, and PET-MAD relaxed them, and then, with every mass set to 25 u, melted the middle of the stack at 5000 K, held it at 3200 K for 4.5 ps, cooled it to 1400 K in 9 ps and then to 100 K, and relaxed it. r²SCAN at 500 eV (PAW, Γ point, dipole correction) then relaxed it for up to 12 steps, towards 0.12 eV/Å. Atoms tagged 0 stayed where the potentials put them, and those tagged 2 moved as one body. A threshold shift is the vacuum step of a blank, which is the same stack with a layer of HfO₂, less this stack's. In trials with P alone, no chain of bonds joined the silica to the hafnia in 3 of 16 cells. The shift of such a cell is that of two separate faces with the oxide between them, and not of a bonded gate stack.", "check_against_measurements": "This method missed its check: for six elements, differences between mean shifts were 0.32 V off, where 0.25 was allowed and predicting no change gives 0.44. That supports a large change's direction, and not its size. The other quantities are unchecked. No measured shift was compared for P. Measured with Y alone, in other stacks: −0.14 V for 0.1 nm of its oxide, and −0.22 V for 0.7 nm (Zheng et al., IEEE Transactions on Electron Devices, 2022).", "limits": "There is no silicon channel, gate metal or fixed charge, and the layer was put at the interface by hand. The potentials have no explicit long-range electrostatics. PET-MAD's energies favour large dipoles more than r²SCAN's do, so it probably exaggerates differences between layers. The slab's free faces can set its gap.", "note": "This is one small glass. Its step scatters by about 0.8 V from glass to glass, so only the mean of many is a prediction. A state's shares are as the DFT code divides it among the atoms, and another division would give other shares.", "caution": "Some of these results are doubtful; see the notes after them.", "zero_of_the_shifts": "The blank only adds HfO₂ to HfO₂, which should shift nothing, yet its vacuum step lies 0.26 ± 0.05 V from that of the stack with no layer, for an unknown cause. So the zero of these shifts is unsure by about that much, and those from the blank were mostly more negative than the measured ones.", "threshold_shift_of_all_cells_V": {"mean": -0.352, "standard_error": 0.103, "cells": 126, "mean_from_the_stack_with_no_layer": -0.091}, "r2SCAN": {"vacuum_step_hafnia_less_silica_eV": 0.179, "slab_gap_eV": 3.922, "highest_filled_state_shares": {"Si": 0.0, "O": 0.95, "Hf": 0.05, "Y": 0.0, "P": 0.0}, "lowest_empty_state_shares": {"Si": 0.24, "O": 0.72, "Hf": 0.01, "Y": 0.03, "P": 0.0}, "threshold_shift_V": -1.575, "largest_force_left_eV_per_angstrom": 0.1, "dopants": {"P": {"effective_coordination_number": 3.96, "oxygen_bond_angstrom": 1.537, "share_of_its_oxygens_on_Si": 0.12, "share_of_its_oxygens_on_Hf": 0.5}, "Y": {"effective_coordination_number": 5.48, "oxygen_bond_angstrom": 2.256, "share_of_its_oxygens_on_Si": 0.15, "share_of_its_oxygens_on_Hf": 0.65}}, "Si_O_Si_bridges": 46, "oxygens_on_one_Si": 4, "O_O_bonds": 0}, "structure_from_the_learned_potentials": {"cell_angstrom": [10.5, 10.5, 30.0], "elements": "Si O O Si O O O O O O O O O O Si O O O O Si O Si O Si O O O Si O O Si O Si Si O O O O O Si O O Si Si Si Si Si O O O O O O Si Si O O O Si Si Si Si O O O O O O Si Si O O O O Hf O O Hf Hf O O Hf O O O O O Hf Hf O O Hf Hf O O Hf O O O O O Hf O O O Hf Hf Hf O O Hf O O O Hf O O O O O O O O Hf O Hf Hf Hf Hf O O O O O O O O Hf Hf Hf Hf O O O Y O P Y O O O O Y O O O O P O O O P O P Y O O O", "tags": "100111110011010010000000101011011001100100010100000110010011110011111001221221222221111112221121211121212221121212221122112211212111221212221111111111111111111111111111", "positions_angstrom": [[5.551, 5.244, 10.109], [6.033, 1.217, 6.444], [3.886, 8.082, 8.76], [4.1, 4.069, 12.742], [1.177, 1.25, 12.009], [1.058, 6.467, 11.964], [10.174, 0.229, 10.051], [4.478, 4.514, 11.162], [4.447, 2.524, 8.17], [1.002, 2.716, 5.407], [3.365, 2.618, 12.569], [9.366, 4.893, 11.781], [8.086, 0.843, 8.13], [1.533, 7.908, 9.9], [3.244, 1.565, 8.7], [6.092, 9.52, 7.976], [5.448, 6.767, 10.694], [9.304, 9.105, 8.179], [6.905, 5.936, 6.172], [1.547, 9.244, 6.011], [5.449, 5.414, 8.423], [9.769, 4.477, 8.64], [0.288, 3.91, 7.539], [2.596, 6.413, 6.134], [8.101, 1.387, 14.548], [10.462, 9.365, 5.732], [7.812, 9.811, 10.351], [6.982, 0.121, 7.146], [8.174, 2.607, 12.021], [5.486, 3.765, 13.629], [2.14, 1.703, 6.022], [1.777, 7.524, 16.118], [4.92, 7.564, 11.984], [4.805, 9.402, 8.947], [7.857, 9.764, 6.078], [9.026, 3.397, 9.606], [6.149, 8.603, 12.262], [8.753, 5.523, 7.949], [1.642, 5.239, 5.536], [2.126, 2.455, 11.541], [5.622, 3.816, 6.271], [9.032, 7.354, 6.115], [8.516, 5.862, 6.385], [8.187, 1.284, 12.958], [4.952, 2.414, 6.62], [0.165, 0.068, 11.614], [9.152, 8.893, 6.543], [4.192, 6.049, 6.114], [2.104, 0.169, 5.47], [2.278, 7.878, 5.429], [9.487, 4.816, 5.524], [2.753, 2.033, 10.127], [0.903, 9.163, 12.002], [5.515, 5.344, 6.787], [2.284, 7.912, 8.511], [5.224, 9.886, 10.434], [2.138, 6.531, 7.689], [2.01, 1.713, 7.658], [8.862, 10.297, 9.184], [1.736, 7.867, 11.489], [0.391, 5.16, 11.244], [8.34, 3.869, 11.027], [3.814, 0.082, 8.538], [1.738, 9.137, 7.614], [0.221, 5.359, 9.651], [9.37, 0.256, 12.555], [6.964, 4.584, 10.557], [6.753, 0.516, 12.515], [6.555, 9.87, 11.353], [0.465, 4.179, 5.949], [3.65, 2.209, 5.672], [3.166, 5.015, 13.625], [7.339, 10.061, 24.527], [2.091, 3.05, 24.544], [9.975, 9.798, 19.325], [2.091, 10.055, 24.532], [4.534, 6.547, 24.593], [7.294, 8.411, 20.455], [5.964, 3.05, 23.053], [9.778, 3.054, 24.59], [7.338, 3.058, 24.52], [0.718, 10.056, 23.06], [9.78, 6.558, 24.584], [6.381, 6.637, 20.966], [3.443, 8.752, 18.48], [0.849, 10.104, 20.879], [3.372, 9.955, 20.679], [4.788, 10.228, 19.165], [8.684, 4.955, 17.64], [2.091, 6.558, 24.542], [4.535, 3.045, 24.588], [0.72, 3.057, 23.069], [0.455, 4.81, 20.189], [6.172, 1.286, 18.803], [10.104, 4.805, 22.775], [8.752, 1.303, 16.787], [2.127, 8.303, 22.58], [6.212, 8.742, 18.795], [2.424, 4.412, 19.726], [7.401, 10.361, 16.595], [7.375, 8.305, 22.575], [0.229, 7.459, 17.353], [10.102, 8.306, 22.769], [0.865, 6.576, 20.962], [2.13, 4.808, 22.587], [8.633, 8.306, 24.157], [3.383, 1.298, 24.165], [7.431, 1.22, 20.344], [3.235, 5.73, 17.851], [7.377, 4.813, 22.571], [2.366, 8.215, 20.414], [4.534, 10.048, 24.591], [8.887, 4.517, 19.8], [9.78, 10.056, 24.583], [8.63, 1.305, 24.154], [7.374, 1.306, 22.569], [6.088, 10.17, 20.891], [7.086, 5.727, 18.383], [10.103, 1.309, 22.77], [4.847, 1.299, 22.769], [0.976, 8.332, 18.991], [4.476, 7.233, 15.924], [4.852, 4.802, 22.778], [3.383, 8.297, 24.166], [6.54, 3.0, 20.895], [6.906, 4.872, 20.248], [8.63, 4.805, 24.157], [3.269, 9.045, 16.58], [5.965, 10.051, 23.058], [0.797, 2.873, 20.898], [3.61, 6.595, 20.197], [0.185, 5.502, 18.228], [2.127, 1.31, 22.581], [4.851, 8.299, 22.775], [7.128, 4.635, 15.356], [7.34, 6.557, 24.536], [5.859, 2.372, 15.708], [0.721, 6.556, 23.066], [5.97, 6.552, 23.063], [3.386, 4.799, 24.171], [2.085, 1.246, 20.476], [8.591, 10.016, 20.785], [5.046, 6.902, 13.52], [9.067, 6.648, 16.535], [2.935, 5.592, 15.703], [2.555, 2.375, 16.975], [5.886, 3.85, 15.172], [6.036, 0.287, 15.09], [3.681, 1.58, 19.375], [0.199, 1.749, 16.42], [4.873, 4.525, 19.346], [4.69, 4.363, 16.026], [7.633, 8.254, 17.176], [4.611, 0.032, 16.951], [1.171, 0.867, 18.557], [9.761, 9.286, 17.247], [4.374, 9.187, 14.536], [5.198, 7.877, 14.728], [6.61, 8.275, 15.075], [8.921, 1.022, 18.823], [8.25, 3.098, 17.225], [1.502, 1.283, 17.072], [1.3, 3.843, 11.503], [3.551, 5.353, 19.287], [4.685, 2.654, 17.779], [3.342, 7.952, 11.859], [1.91, 10.489, 16.337], [8.808, 8.008, 19.221]]}, "structure_after_r2SCAN": {"cell_angstrom": [10.5, 10.5, 30.0], "elements": "Si O O Si O O O O O O O O O O Si O O O O Si O Si O Si O O O Si O O Si O Si Si O O O O O Si O O Si Si Si Si Si O O O O O O Si Si O O O Si Si Si Si O O O O O O Si Si O O O O Hf O O Hf Hf O O Hf O O O O O Hf Hf O O Hf Hf O O Hf O O O O O Hf O O O Hf Hf Hf O O Hf O O O Hf O O O O O O O O Hf O Hf Hf Hf Hf O O O O O O O O Hf Hf Hf Hf O O O Y O P Y O O O O Y O O O O P O O O P O P Y O O O", "tags": "100111110011010010000000101011011001100100010100000110010011110011111001221221222221111112221121211121212221121212221122112211212111221212221111111111111111111111111111", "positions_angstrom": [[5.542, 5.176, 10.075], [6.033, 1.217, 6.444], [3.886, 8.082, 8.76], [4.098, 4.01, 12.624], [1.134, 1.228, 12.03], [1.015, 6.444, 11.95], [10.16, 0.229, 10.054], [4.47, 4.362, 11.027], [4.447, 2.524, 8.17], [1.002, 2.716, 5.407], [3.367, 2.547, 12.538], [9.36, 4.813, 11.778], [8.086, 0.843, 8.13], [1.495, 7.886, 9.875], [3.244, 1.565, 8.7], [6.092, 9.52, 7.976], [5.358, 6.678, 10.651], [9.304, 9.105, 8.179], [6.905, 5.936, 6.172], [1.547, 9.244, 6.011], [5.449, 5.414, 8.423], [9.769, 4.477, 8.64], [0.288, 3.91, 7.539], [2.596, 6.413, 6.134], [8.024, 1.434, 14.449], [10.462, 9.365, 5.732], [7.803, 9.757, 10.315], [6.982, 0.121, 7.146], [8.133, 2.517, 11.896], [5.511, 3.802, 13.47], [2.14, 1.703, 6.022], [1.66, 7.498, 15.825], [4.869, 7.509, 11.921], [4.805, 9.402, 8.947], [7.857, 9.764, 6.078], [9.023, 3.376, 9.563], [6.146, 8.5, 12.146], [8.753, 5.523, 7.949], [1.642, 5.239, 5.536], [2.101, 2.406, 11.544], [5.622, 3.816, 6.271], [9.032, 7.354, 6.115], [8.516, 5.862, 6.385], [8.137, 1.24, 12.888], [4.952, 2.414, 6.62], [0.134, 0.041, 11.623], [9.152, 8.893, 6.543], [4.192, 6.049, 6.114], [2.104, 0.169, 5.47], [2.278, 7.878, 5.429], [9.487, 4.816, 5.524], [2.71, 1.976, 10.123], [0.87, 9.135, 11.983], [5.515, 5.344, 6.787], [2.284, 7.912, 8.511], [5.205, 9.906, 10.422], [2.138, 6.531, 7.689], [2.01, 1.713, 7.658], [8.858, 10.292, 9.184], [1.694, 7.84, 11.465], [0.378, 5.118, 11.248], [8.33, 3.824, 10.987], [3.814, 0.082, 8.538], [1.738, 9.137, 7.614], [0.208, 5.347, 9.658], [9.322, 0.196, 12.539], [6.975, 4.575, 10.528], [6.714, 0.453, 12.461], [6.545, 9.808, 11.313], [0.465, 4.179, 5.949], [3.65, 2.209, 5.672], [3.13, 4.991, 13.408], [7.201, 10.004, 24.235], [1.953, 2.993, 24.252], [9.829, 9.723, 19.066], [1.953, 9.998, 24.24], [4.396, 6.49, 24.301], [7.143, 8.351, 20.174], [5.825, 2.993, 22.761], [9.64, 2.997, 24.298], [7.2, 3.0, 24.228], [0.58, 9.998, 22.768], [9.642, 6.5, 24.292], [6.246, 6.58, 20.674], [3.274, 8.724, 18.226], [0.709, 10.036, 20.588], [3.221, 9.905, 20.418], [4.641, 10.182, 18.926], [8.509, 4.929, 17.302], [1.953, 6.5, 24.251], [4.396, 2.988, 24.296], [0.582, 3.0, 22.777], [0.293, 4.76, 19.868], [6.03, 1.237, 18.543], [9.966, 4.748, 22.483], [8.661, 1.251, 16.587], [1.989, 8.246, 22.289], [6.048, 8.687, 18.528], [2.27, 4.374, 19.402], [7.264, 10.342, 16.409], [7.237, 8.248, 22.284], [0.08, 7.422, 17.045], [9.964, 8.249, 22.477], [0.706, 6.515, 20.655], [1.992, 4.75, 22.296], [8.495, 8.248, 23.866], [3.245, 1.241, 23.874], [7.297, 1.173, 20.076], [3.104, 5.745, 17.593], [7.239, 4.756, 22.28], [2.198, 8.17, 20.135], [4.396, 9.99, 24.299], [8.742, 4.492, 19.486], [9.642, 9.998, 24.292], [8.492, 1.248, 23.863], [7.236, 1.249, 22.277], [5.946, 10.119, 20.613], [6.929, 5.686, 18.085], [9.964, 1.251, 22.479], [4.709, 1.241, 22.477], [0.821, 8.264, 18.692], [4.407, 7.254, 15.798], [4.714, 4.744, 22.486], [3.245, 8.24, 23.874], [6.407, 2.952, 20.596], [6.78, 4.826, 19.959], [8.492, 4.748, 23.866], [3.113, 9.025, 16.343], [5.827, 9.994, 22.766], [0.648, 2.825, 20.595], [3.453, 6.554, 19.946], [0.033, 5.466, 17.892], [1.989, 1.253, 22.289], [4.713, 8.242, 22.483], [7.096, 4.627, 15.25], [7.202, 6.499, 24.245], [5.759, 2.388, 15.535], [0.583, 6.499, 22.774], [5.831, 6.494, 22.771], [3.248, 4.741, 23.879], [1.928, 1.197, 20.199], [8.443, 9.941, 20.512], [4.983, 6.838, 13.429], [8.918, 6.646, 16.223], [2.837, 5.591, 15.483], [2.46, 2.321, 16.698], [5.84, 3.863, 15.033], [5.888, 0.282, 14.96], [3.539, 1.541, 19.14], [0.089, 1.743, 16.142], [4.722, 4.498, 19.08], [4.628, 4.41, 15.816], [7.495, 8.219, 16.937], [4.457, 0.007, 16.708], [1.059, 0.81, 18.259], [9.623, 9.267, 16.98], [4.256, 9.148, 14.307], [5.103, 7.876, 14.588], [6.512, 8.308, 14.869], [8.821, 0.983, 18.612], [8.136, 3.027, 17.029], [1.385, 1.249, 16.785], [1.293, 3.802, 11.475], [3.403, 5.328, 19.022], [4.541, 2.63, 17.59], [3.301, 7.933, 11.788], [1.769, 10.459, 16.025], [8.657, 7.941, 18.94]]}, "notes_on_the_results": {"known_limit": "The melt's height was fixed by an assumed volume for each oxide, mostly near its crystal's, so the added thickness largely repeats that input, and says little about which volumes suit a glass. Also, the blank's own HfO₂ opens about two Si–O–Si bridges a cell, and leaves about four more oxygens on one Si, so a gain in bridges against the blank needn't mean that a layer makes any. "}, "run_times": ["melt and quench of 2 cells with the learned potential PET-MAD, 64 runs (168 atoms): 2,067 to 4,628 s each on 4 vCPUs (AMD EPYC, Intel Xeon).", "r²SCAN relaxation, 128 runs (168 atoms): 126 to 1,154 s each on 16 vCPUs (AMD EPYC, Intel Xeon).", "HSE06 single point, 4 runs (168 atoms): 426 to 1,003 s each on 16 vCPUs (AMD EPYC, Intel Xeon)."]}